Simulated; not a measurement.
{"formula": "Ag2CdSiTe4", "space_group": "I-42m", "property": "point defect", "of": {"defect": "interstitial H"}, "method": {"name": "r²SCAN+rVV10 supercell at one k-point, searched from several starting structures in PBEsol, corrected for its size, and set against HSE06's band edges", "program": "VASP 6.6.1, with our DFT code for the band edges and the permittivity, and pydefect 0.10.1 for the correction", "known_error": "Hydrogen's levels were 0.07 eV from measured ones on average in eight semiconductors; formation energies were 0.5 eV off for Schottky and Frenkel pairs, nearly all in halides, and a like calculation of neutral oxygen vacancies was 0.8 eV off."}, "notes": ["Charges from +1 to −1 were calculated, in a supercell of 48 atoms whose images lie 11.7 Å apart. There, at one mean-value k-point, away from Γ, VASP relaxed eleven defect structures with PBEsol, and then, with r²SCAN+rVV10, the best at each charge that the defect held. A relaxation stops, often at its first step in the second functional, once it is predicted to gain under 4 meV more in the first or 8 meV in the second, and that gain is counted. One that runs out of steps may have up to 50 meV left. The size correction (after Kumagai and Oba) uses a static permittivity of 11.0 to 12.1 by axis.", "H₂ is taken as no richer than at 1000 K and 1 bar, and all else is at 0 K.", "Only its likeliest places were calculated, so a lower one may have been missed. Only the nearest neighbours are listed, so longer bonds may be left out.", "The remaining notes are on the crystal's structure and ground state.", "r²SCAN+rVV10 puts Cu's and Ag's filled d levels too high, so such a compound's gap is typically 0.6 to 1.1 eV too narrow, and can close.", "With spin–orbit coupling a gap in r²SCAN+rVV10 is usually too narrow, so it needn't be nearer the real one than the gap without."], "values": {"host_band_gap_eV": 1.11, "stable_charges": [1, -1], "transition_levels": [{"charges": "+1/-1", "above_valence_band_eV": 0.45, "below_conduction_band_eV": 0.66}], "formation_energy_with_fermi_level_at_valence_band_top_eV": {"+1": 1.19, "-1": 2.1}, "formation_energy_with_fermi_level_in_mid_gap_eV": 1.54, "growth_for_these_energies": {"favours_the_defect": "most", "chemical_potentials_from_elements_at_0_K_eV": {"H": -0.71}, "in_equilibrium_with": ["H₂ gas at 1000 K and 1 bar"]}}, "structure": {"cell": {"a": 6.269, "c": 12.613}, "sites": [["Ag", "4d", 0, 0.5, 0.25], ["Cd", "2a", 0, 0, 0], ["Si", "2b", 0, 0, 0.5], ["Te", "8i", 0.2276, 0.2276, 0.3785]], "relaxed_in": "r²SCAN+rVV10", "starting_structure": "a calculated one, made by putting other elements into a structure from the Materials Project or the Crystallography Open Database and relaxing it with the learned potential PET-OMat"}, "ground_state": {"method": "r²SCAN+rVV10", "program": "our DFT code", "energy_above_hull_meV_per_atom": 13, "magnetic_order": "none"}, "notes_on_the_results": {"notes": ["Aligned by the mean electrostatic potential, HSE06's valence-band top lies 0.29 eV below r²SCAN+rVV10's, and its conduction-band bottom 0.19 eV above r²SCAN+rVV10's, whose gap is 0.64 eV with the supercell's settings. These values leave out spin–orbit coupling, which narrows the ground state's gap by 0.19 eV. Unless it is said below, a deep level stays put while those edges move, so its depth changes by that edge's shift.", "The level (+1/−1) takes more than one electron at once (negative U), and there the charge 0 lies 0.16 eV higher with its hole self-trapped (and its self-interaction taken out).", "At a charge of +1, it has 1 Te at 1.73 Å and 1 Ag at 2.00 Å. At a charge of −1, it has 1 Si at 1.47 Å, and one Si atom has moved 1.1 Å towards it.", "The following capture's numbers are only for information, and aren't settled, since one of its two states is never stable. At a charge of 0 the defect can capture an electron from the conduction-band bottom, which frees 0.82 eV. The atoms then move, by 4.7 amu^½ Å in mass-weighted distance, and give 0.11 eV to phonons, so the emission peaks at 0.71 eV. Of that relaxation, 0.06 eV is the correction for the cell's size, mostly for the ions' polarisation beyond it. The motion and its forces are only those within the cell. They relax too little within the cell for the phonons' energy to be told from noise, but by a classical estimate the band is 0.18 eV wide at half its height at 300 K. As it came, that energy is 23 meV, for a Huang–Rhys factor of 4.9, which is only for information. The two states' parabolas cross 1.1 eV up, which is the classical barrier to capture without light. Any error in HSE06's gap passes into these energies. This capture is at the level (0/−1), 0.29 eV above the valence-band top and 0.82 eV below the conduction-band bottom. That isn't among the levels above, since the state at a charge of 0 misses being stable by 0.16 eV where it comes nearest. In that state the hole traps itself. 27% of its orbital is on one Te, with 26% in all on two Ag and 18% in all on two more Te, up to 4.3 Å away. The first Te's 2 bonds to Ag, of 2.70 Å, hardly change, and its bond to Cd, of 2.74 Å, lengthens by 0.03 Å.", "With the Fermi level at the valence-band top, the formation energy is 1.80 eV at a charge of 0. By these runs that charge is never stable."]}, "run_times": {"this_property": ["Our DFT code, r²SCAN single point, 2 runs (8 atoms): 8 s (36 k-points) and 8 s (147 k-points) on 4 vCPUs (AMD EPYC).", "Our DFT code, r²SCAN single point with band energies, 5 runs (8 atoms): from 7 s (5×5×5 k-mesh, bands at 11 k-points) to 16 s (5×5×5 k-mesh, bands at 61 k-points) on 4 vCPUs, summing to 55 s.", "Our DFT code, HSE06 single point with band energies (8 atoms, 75 k-points, bands at 2 k-points): 79 s on 16 vCPUs (AMD EPYC).", "Our DFT code, HSE06 single point (8 atoms, 75 k-points): 25 s on 16 vCPUs (Intel Xeon 6975P-C).", "Our DFT code, r²SCAN DFPT Γ-point phonons, permittivity and Born charges with their ground state (8 atoms, 147 k-points, further k-points of its own for the field's response): 4.5 min on 4 vCPUs (Intel Xeon 6975P-C).", "pydefect, finite-size charge corrections, 14 runs: 2 to 3 s each on 4 vCPUs (AMD EPYC), summing to 38 s.", "Its runs, timed or not, include those on the perfect crystal, and any on an element, but not those behind its hull of competing phases."]}}